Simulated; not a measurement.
{"material": "P-6m2 ZrTe(10-10) on P-6m2 MoP(0001)", "family": "joints between two conductors", "design": {"substrate": "MoP", "film": "ZrTe", "fit": 1}, "method": "One abrupt interface between two stoichiometric slabs in vacuum, at 0 K, with the film strained to the substrate. Indices are on the axes of each space group's standard setting. Each crystal was relaxed beforehand in r²SCAN+rVV10 in VASP. The learned potential PET-MAD ranked its faces and endings, and with D3 chose the arrangement, and but for magnetic metals and some other magnets set the film's thinning and inner displacements and each slab's far face, which DFT holds as they are. r²SCAN+rVV10 in our DFT code (PAW, 480 eV, dipole correction) relaxed up to 6 Å on each side of the interface, and the same atoms of each slab alone, for up to three pairs of endings. The values are those of the pair with the highest work of separation less the cost of its two cuts, which is the potential's less what the bare slabs gain in DFT.", "check_against_measurements": {"summary": "The works were compared with published values for 30 pairs. The 6 pairs of solid elements, whose values rest on estimated surface energies, were 0.27 J/m² off (root mean square), but the 24 of a metal on a carbide, nitride or boride, mostly measured as liquid drops and then raised by 28% (the median by which the solid metals' calculated surface energies exceed their liquids' measured surface tensions), were 1.3 J/m² too high on average, and their differences hardly beat predicting none (1.15 against 1.26 J/m²). The work functions of 41 faces, nearly all of elements, were 0.31 eV off, and 0.11 eV too low on average. Works between other compounds, and the distance, are unchecked. About a fifth of the library was added after this comparison: most of its magnets, ordered alloys and semimetals, every crystal of over 24 atoms, and those with Pr, Nd or a noble gas.", "properties": {"work of separation": {"bar": "missed, with an error in a change of 1.18 J/m², against a bar of 0.45 and 1.44 for predicting no change", "least_change_taken_as_resolved": "1.45 J/m²"}, "contact potential": {"bar": "missed, with an error in a change of 0.41 eV, against a bar of 0.30 and 0.82 for predicting no change", "least_change_taken_as_resolved": "0.45 eV"}}}, "warnings": ["Nothing tests how far the two crystals would react in time, or whether this interface could be grown. Other faces, endings or oxygen contents can give very different values."], "substrate": {"formula": "MoP", "space_group": "P-6m2", "lattice_lengths_A": [3.229, 3.229, 3.18], "face": "(0001)", "cells_in_the_ending": 1, "outer_planes_before_relaxing": "Mo, P at 1.6 Å", "on_the_relaxed_bare_face": "each element's outermost atom lies at a depth of 0.0 Å for Mo and 1.4 Å for P", "bare_work_function_eV": 4.25}, "film": {"formula": "ZrTe", "space_group": "P-6m2", "lattice_lengths_A": [3.785, 3.785, 3.873], "face": "(10-10)", "cells_in_the_ending": 1, "outer_planes_before_relaxing": "Te, Zr at 1.1 Å", "on_the_relaxed_bare_face": "each element's outermost atom lies at a depth of 0.0 Å for Te and 1.2 Å for Zr", "note": "The lattice lengths are the unstrained crystal's, and the bare levels the strained film's.", "bare_work_function_eV": 4.62}, "fit": "3 cells of ZrTe(10-10) on 5 of MoP(0001), with [1-21-3] along [1-100], in 45.2 Å² and 64 atoms; the film is strained by +3.6% and −0.9% in the plane and −0.9% along its normal", "values": {"work_of_separation_J_per_m2": 2.35, "shortest_distance_across_A": 2.66, "contact_potential_eV": 0.37}, "standard_errors": {}, "definitions": {"work_of_separation_J_per_m2": "The energy to part the interface into two relaxed slabs, with the film still strained.", "shortest_distance_across_A": "The shortest distance between an atom of the substrate and one of the film.", "contact_potential_eV": "The film's work function less the substrate's, on the bare faces that join."}, "search": ["the learned potential PET-MAD, with D3's dispersion, relaxed 32 placings of 2 pairs of endings, and has a work of separation of 2.67 J/m² for this one", "MoP ends, before relaxing and in one cell of its face, in Mo, P at 1.6 Å", "ZrTe ends, before relaxing and in one cell of its face, in Te, Zr at 1.1 Å"], "other_endings": [], "bonding": "shortest distance across 2.66 Å (Te–Mo, the film's atom first); contacts within 1.17 times their covalent radii and 0.7 Å of both atoms' shortest: Te–Mo 19.9 per nm² at 2.66–3.29 Å", "structure": {"cell_A": [[0.0, 5.593, 0.0], [-8.073, -2.797, 0.0], [0.0, 0.0, 38.4]], "symbols": "P Mo P Mo P Mo P Mo P Mo P Mo P Mo P Mo P Mo P Mo P Mo P Mo P Mo P Mo P Mo P Mo P Mo P Mo P Mo P Mo Zr Te Zr Te Zr Te Zr Te Zr Te Zr Te Zr Te Zr Te Zr Te Zr Te Zr Te Zr Te", "substrate_atoms": 40, "positions_from_the_learned_potential_A": [[-6.46, 1.86, 7.45], [-6.46, -0.0, 9.04], [-6.46, 1.86, 10.63], [-6.46, 0.0, 12.22], [-6.46, 1.86, 13.82], [-6.46, -0.01, 15.39], [-6.42, 1.83, 17.05], [-6.51, -0.07, 18.5], [-3.23, 1.86, 7.45], [-3.23, -0.0, 9.04], [-3.23, 1.86, 10.63], [-3.23, 0.0, 12.22], [-3.23, 1.87, 13.82], [-3.23, 0.01, 15.38], [-3.23, 1.9, 17.04], [-3.22, 0.01, 18.44], [-4.84, -0.93, 7.45], [-4.84, 2.79, 9.04], [-4.84, -0.93, 10.63], [-4.84, 2.8, 12.22], [-4.84, -0.93, 13.82], [-4.84, 2.8, 15.4], [-4.86, -0.92, 17.06], [-4.8, 2.81, 18.56], [-8.07, -0.93, 7.45], [-0.0, 5.59, 9.04], [-8.07, -0.93, 10.63], [0.0, 0.0, 12.22], [-0.0, 1.86, 13.82], [-8.06, 2.78, 15.39], [-0.04, 1.83, 17.04], [-8.03, 2.73, 18.5], [-1.61, 4.66, 7.45], [-1.62, 2.79, 9.04], [-1.61, 4.66, 10.63], [-1.61, 2.8, 12.22], [-1.62, 4.67, 13.82], [-1.62, 2.8, 15.39], [-1.6, 4.67, 17.05], [-1.65, 2.82, 18.55], [-4.57, 2.85, 30.95], [-4.57, 0.06, 30.31], [-3.22, 1.45, 28.1], [-3.22, 4.24, 27.01], [-4.57, 2.85, 24.84], [-4.57, 0.05, 23.79], [-3.23, 1.38, 21.53], [-3.23, 4.16, 20.63], [-1.88, 0.06, 30.95], [-1.88, 2.85, 30.31], [-0.53, 4.24, 28.1], [-0.53, 1.45, 27.01], [-1.87, 0.03, 24.83], [-1.89, 2.82, 23.77], [-0.57, 4.31, 21.64], [-0.48, 1.5, 20.64], [-7.26, 0.06, 30.95], [-7.26, 2.85, 30.31], [-5.91, -1.35, 28.1], [-5.91, 1.45, 27.01], [-7.27, 0.08, 24.84], [-7.26, 2.88, 23.8], [-5.89, -1.32, 21.61], [-5.97, 1.48, 20.65]], "relaxed_positions_A": [[-6.46, 1.86, 7.45], [-6.46, -0.0, 9.04], [-6.46, 1.86, 10.63], [-6.46, 0.0, 12.22], [-6.45, 1.86, 13.81], [-6.47, -0.01, 15.39], [-6.4, 1.85, 17.04], [-6.5, -0.06, 18.51], [-3.23, 1.86, 7.45], [-3.23, -0.0, 9.04], [-3.23, 1.86, 10.63], [-3.23, 0.0, 12.22], [-3.23, 1.87, 13.81], [-3.23, 0.0, 15.38], [-3.23, 1.89, 17.0], [-3.23, 0.01, 18.43], [-4.84, -0.93, 7.45], [-4.84, 2.79, 9.04], [-4.84, -0.93, 10.63], [-4.84, 2.8, 12.22], [-4.85, -0.93, 13.81], [-4.84, 2.8, 15.4], [-4.86, -0.93, 17.04], [-4.76, 2.83, 18.56], [-8.07, -0.93, 7.45], [-0.0, 5.59, 9.04], [-8.07, -0.93, 10.63], [0.0, 0.0, 12.22], [-0.0, 1.86, 13.81], [-8.06, 2.79, 15.39], [-0.04, 1.84, 17.04], [-8.03, 2.73, 18.5], [-1.61, 4.66, 7.45], [-1.62, 2.79, 9.04], [-1.61, 4.66, 10.63], [-1.61, 2.8, 12.22], [-1.61, 4.67, 13.81], [-1.61, 2.81, 15.39], [-1.6, 4.68, 17.03], [-1.69, 2.84, 18.54], [-4.58, 2.85, 31.05], [-4.58, 0.05, 30.4], [-3.23, 1.45, 28.2], [-3.23, 4.24, 27.11], [-4.57, 2.83, 24.93], [-4.58, 0.04, 23.88], [-3.23, 1.41, 21.66], [-3.23, 4.21, 20.69], [-1.89, 0.06, 31.05], [-1.89, 2.85, 30.4], [-0.54, 4.24, 28.2], [-0.54, 1.45, 27.11], [-1.88, 0.04, 24.93], [-1.89, 2.83, 23.86], [-0.54, 4.27, 21.68], [-0.53, 1.46, 20.68], [-7.27, 0.06, 31.05], [-7.27, 2.85, 30.4], [-5.92, -1.35, 28.2], [-5.92, 1.45, 27.11], [-7.27, 0.06, 24.93], [-7.26, 2.86, 23.88], [-5.92, -1.33, 21.66], [-5.93, 1.46, 20.69]], "largest_force_eV_per_A": 0.015}, "run_times": ["structure search with the learned potential PET-MAD and D3 (64 atoms): 92 s on 16 vCPUs (Intel Xeon).", "r²SCAN+rVV10 relaxation of a slab in our DFT code, 3 runs (24 to 64 atoms): 26 to 254 s each on 16 vCPUs (AMD EPYC, Intel Xeon).", "r²SCAN+rVV10 single point of a slab in our DFT code, 3 runs (24 to 64 atoms): 28 to 296 s each on 16 vCPUs (AMD EPYC, Intel Xeon)."]}